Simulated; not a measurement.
{"material": "AlN with Mg on 16.7% of the cation sites and Zr on 16.7% of the cation sites, as a (0001) film at 0% biaxial strain", "wanted": "its permittivity, stiffness and piezoelectric constants", "series": ["AlN with 8 Mg on cation sites and 8 X on cation sites, in a cell of 48 formula units, as a film at 0% strain: the element X changes", "AlN with n Mg on cation sites and n Zr on cation sites, in a cell of 48 formula units, as a film at 0% strain: the number n changes", "AlN with 8 X on cation sites and 8 Zr on cation sites, in a cell of 48 formula units, as a film at 0% strain: the element X changes", "AlN with 8 Mg on cation sites and 8 Zr on cation sites, in a cell of 48 formula units, as a film: the strain changes"], "method": "Plane-wave PAW DFT in our DFT code, at 0 K, in a neutral periodic cell of 48 formula units, Al32Mg8Zr8N48, with a smooth cutoff centred at 570 eV (510 in HSE06). Structures were searched with the learned potential PET-MAD, and relaxed on the forces of r²SCAN+rVV10. The cations are in one fixed quasi-random arrangement. The film is a bulk cell with no surfaces, whose plane is held at this strain from the same composition's stress-free wurtzite phase (positive is tensile). Its height is free. Values in r²SCAN, PBEsol and LDA are each relaxed again in that functional, on its own lattice. Gaps are between the last filled and the first empty level on four k-points that include Γ, after a search for lower electronic states, and HSE06's are on the r²SCAN+rVV10 structures. Optical permittivities and Born charges are by perturbation theory, on k-points that our DFT code refines. The ions' harmonic response, the stiffness and the Berry phases are by finite differences on the k-point (¼, ¼, ¼).", "definitions": "Permittivities are relative and at fixed strain, stiffnesses are at fixed field, and piezoelectric constants are the proper ones. All are those of one domain, with no part from moving walls, hopping defects or a change of phase. Axis 3 is c, from a cation to the anion that it bonds along c, and the tensors are averaged about it. d33f = e33/C33 and e31f = e31 − e33·C13/C33 are a clamped film's, kt² = e33²/(e33² + ε₀·ε33·C33), and the sound speed is the longitudinal one at open circuit. Stiffnesses are the slopes of the stress in the strained state, and C13 is that of σ3. The effective polar frequency is that at which one vibration with all the Born charges' strength would give the ions' part of the permittivity. The shifts are means along axis 3, for a field or a strain along it, and linearity is tested only there. Coordinations are Hoppe's effective ones.", "known_errors": ["Mean errors of r²SCAN+rVV10 against measurements at room temperature, with marks that were set beforehand: undoped wurtzites' stiffness, 5% on 15 values (mark 10%); undoped wurtzites' piezoelectric constants, 17% on 6 values (mark 20%); undoped wurtzites' static permittivity, 8% on 5 values (mark 15%); AlScN's stiffness, 5% on 14 values (mark 10%) and 8% on 6 changes with doping (mark 50%); AlScN's piezoelectric constants e, 10% on 11 values (mark 20%) and 22% on 2 changes with doping (mark 50%); AlScN's piezoelectric constants d, 13% on 7 values (mark 30%); d33 in wurtzite alloys other than AlScN, 57% on 4 values (mark 30%), which misses; their gain in d33, 37% on 6 changes with doping (mark 50%); AlN alloys' coupling, 36% on 7 values (mark 30%) and 65% on 2 changes with doping (mark 50%), which misses; AlN alloys' sound speed, 6% on 5 values (mark 7%) and 20% on 3 changes with doping (mark 50%); AlN alloys' static permittivity, 19% on 8 values (mark 20%); wurtzites' optical permittivity, 12% on 11 values (mark 10%) and 37% on 5 changes with doping (mark 50%), which misses.", "For AlN and its alloys alone, the sizes were off by these amounts: static permittivity −35 to +15% (9 values); constants e −13 to +24% (14 values); constants d −22 to +28% (9 values); coupling −4 to +94% (7 values); stiffness −16 to +14% (19 values); optical permittivity −6 to −3% (3 values).", "Most alloys' measured values are films' or resonators', and laboratories differ by up to about half, so that error may not all be the method's. Strained films, GaN's piezoelectric constants and hosts other than AlN, GaN and ZnO weren't checked against measurements.", "Against denser k-meshes, in three alloys, the semilocal permittivities, stiffnesses and e33 moved by 0.2% at most, and the shears' e by under 2%.", "In 8 polar cells VASP, along our DFT code's patterns of shifts, differed on average by 12.6% in the ions' part of ε33, 1.2% in e33 and 0.3% in C33.", "In 12 nitride alloys, the standard deviation between two or three quasi-random arrangements was 0 to 8% in e33, 1 to 12% in d33f and 0 to 5% in ε33."], "phases": {"wurtzite": {"static_permittivity_33": {"r²SCAN+rVV10": 12.79, "r²SCAN": 12.78, "PBEsol": 13.75, "LDA": 13.54}, "static_permittivity_11": {"r²SCAN+rVV10": 9.45, "r²SCAN": 9.47, "PBEsol": 10.05, "LDA": 9.85}, "optical_permittivity_33": {"r²SCAN+rVV10": 5.15, "r²SCAN": 5.12, "PBEsol": 5.67, "LDA": 5.59}, "optical_permittivity_11": {"r²SCAN+rVV10": 4.93, "r²SCAN": 4.91, "PBEsol": 5.39, "LDA": 5.33}, "e33_C_per_m2": {"r²SCAN+rVV10": 2.37, "r²SCAN": 2.29, "PBEsol": 2.49, "LDA": 2.62}, "e31_C_per_m2": {"r²SCAN+rVV10": -0.7, "r²SCAN": -0.67, "PBEsol": -0.72, "LDA": -0.76}, "e15_C_per_m2": {"r²SCAN+rVV10": -0.31, "r²SCAN": -0.29, "PBEsol": -0.32, "LDA": -0.34}, "d33f_pm_per_V": {"r²SCAN+rVV10": 10.17, "r²SCAN": 9.78, "PBEsol": 11.97, "LDA": 12.12}, "e31f_C_per_m2": {"r²SCAN+rVV10": -1.93, "r²SCAN": -1.83, "PBEsol": -2.15, "LDA": -2.31}, "thickness_coupling_kt2_percent": {"r²SCAN+rVV10": 17.5, "r²SCAN": 16.5, "PBEsol": 19.7, "LDA": 20.9}, "C33_GPa": {"r²SCAN+rVV10": 233, "r²SCAN": 234, "PBEsol": 208, "LDA": 216}, "C11_GPa": {"r²SCAN+rVV10": 306, "r²SCAN": 305, "PBEsol": 286, "LDA": 300}, "C12_GPa": {"r²SCAN+rVV10": 140, "r²SCAN": 137, "PBEsol": 136, "LDA": 145}, "C13_GPa": {"r²SCAN+rVV10": 122, "r²SCAN": 119, "PBEsol": 119, "LDA": 128}, "C44_GPa": {"r²SCAN+rVV10": 98, "r²SCAN": 98, "PBEsol": 90, "LDA": 94}, "sound_speed_along_c_km_per_s": {"r²SCAN+rVV10": 8.72, "r²SCAN": 8.72, "PBEsol": 8.38, "LDA": 8.49}, "gap_eV": {"r²SCAN+rVV10": 2.37, "r²SCAN": 2.38, "PBEsol": 2.0, "LDA": 1.96, "HSE06": 3.16}, "lattice_constants_A": {"r²SCAN+rVV10": [3.243, 5.039], "r²SCAN": [3.247, 5.051], "PBEsol": [3.251, 5.034], "LDA": [3.226, 4.985]}, "what_explains_them_in_r²SCAN+rVV10": {"c_over_a": 1.554, "mean_u": 0.3905, "least_and_most_buckling_of_a_column_A": [0.34, 0.66], "volume_per_cation_site_A3": 22.95, "density_g_per_cm3": 3.709, "by_element": {"Al": {"coordination": 3.9, "bond_A": 1.903, "bader_charge_e": 2.49, "born_charge_11_33_e": [2.62, 2.74], "shift_against_N_pm_per_MV_per_cm": 0.26, "shift_against_N_pm_per_percent_of_strain": 0.98}, "Mg": {"coordination": 3.9, "bond_A": 2.063, "bader_charge_e": 1.69, "born_charge_11_33_e": [1.84, 2.03], "shift_against_N_pm_per_MV_per_cm": 0.34, "shift_against_N_pm_per_percent_of_strain": 1.62}, "Zr": {"coordination": 4.0, "bond_A": 2.063, "bader_charge_e": 2.29, "born_charge_11_33_e": [3.84, 4.2], "shift_against_N_pm_per_MV_per_cm": 0.52, "shift_against_N_pm_per_percent_of_strain": 2.52}, "N": {"coordination": 3.8, "bond_A": 1.943, "bader_charge_e": -2.33, "born_charge_11_33_e": [-2.69, -2.87]}}, "mean_stress_in_the_plane_GPa": 0.0, "effective_polar_frequency_11_33_per_cm": [600, 489], "ions'_part_of_the_permittivity_33": {"linear": 7.64, "between fields of ±1 MV/cm": 7.63}, "with_the_ions_clamped": {"e33_C_per_m2": -0.48, "C33_GPa": 388}, "ions'_part_of_e33_C_per_m2": {"linear": 2.84, "between strains of ±0.5%": 2.85}}}}, "changes": {"from": "AlN with Mg on 16.7% of the cation sites and Zr on 16.7% of the cation sites, stress-free", "the wurtzite phase's static permittivity along c": {"r²SCAN+rVV10": 0.0, "r²SCAN": 0.0, "PBEsol": 0.0, "LDA": 0.01, "methods_agree_on_the_sign": "too close to tell"}, "the wurtzite phase's e33, in C/m²": {"r²SCAN+rVV10": 0.0, "r²SCAN": 0.0, "PBEsol": 0.0, "LDA": 0.01, "methods_agree_on_the_sign": "too close to tell"}, "the wurtzite phase's d33 with its plane clamped, in pm/V": {"r²SCAN+rVV10": 0.0, "r²SCAN": 0.01, "PBEsol": 0.0, "LDA": 0.02, "methods_agree_on_the_sign": "too close to tell"}, "the wurtzite phase's thickness coupling kt², in %": {"r²SCAN+rVV10": 0.0, "r²SCAN": 0.0, "PBEsol": 0.0, "LDA": 0.0, "methods_agree_on_the_sign": "too close to tell"}, "the wurtzite phase's C33, in GPa": {"r²SCAN+rVV10": 0, "r²SCAN": 0, "PBEsol": 0, "LDA": 0, "methods_agree_on_the_sign": "too close to tell"}}, "r²SCAN+rVV10_structure_of_the_wurtzite_phase": {"cell_A": [[9.729, 0.0, 0.0], [0.0, 11.234, 0.0], [0.0, 0.0, 10.078]], "fractional_positions": {"Al": "0.9935 0.0098 0.9988; 0.1666 0.2411 0.0021; 0.0025 0.1605 0.2505; 0.9930 0.0068 0.5030; 0.1591 0.2492 0.5037; 0.9985 0.1693 0.7503; 0.1672 0.4085 0.7485; 0.9960 0.6739 0.2593; 0.1618 0.9306 0.2522; 0.9946 0.4965 0.5162; 0.9878 0.6682 0.7473; 0.1649 0.9325 0.7516; 0.3298 0.1668 0.2576; 0.5048 0.4030 0.2541; 0.5074 0.2448 0.5079; 0.3376 0.4930 0.0059; 0.5053 0.7536 0.9911; 0.5048 0.9277 0.2579; 0.5128 0.7570 0.5097; 0.4995 0.9142 0.7490; 0.8319 0.2392 0.9945; 0.6674 0.1567 0.2565; 0.6703 0.9971 0.5027; 0.8327 0.2435 0.5072; 0.6703 0.1603 0.7446; 0.8258 0.4103 0.7479; 0.6584 0.4998 0.9916; 0.8353 0.9248 0.2554; 0.6730 0.5004 0.5125; 0.8303 0.7557 0.5070; 0.6701 0.6685 0.7541; 0.8359 0.9224 0.7523", "Mg": "0.1646 0.4063 0.2483; 0.3394 0.0006 0.0018; 0.3392 0.0059 0.4924; 0.3314 0.1606 0.7382; 0.5036 0.4151 0.7445; 0.3422 0.6653 0.7583; 0.6693 0.9932 0.9962; 0.8259 0.7619 0.9948", "Zr": "0.9975 0.4946 0.9836; 0.1561 0.7636 0.9815; 0.1665 0.7607 0.5115; 0.5016 0.2467 0.9890; 0.3340 0.6710 0.2280; 0.3333 0.4909 0.4935; 0.8351 0.4079 0.2516; 0.6712 0.6703 0.2436", "N": "0.9972 0.0025 0.1913; 0.1627 0.2349 0.1896; 0.9949 0.1680 0.4401; 0.1462 0.4145 0.4512; 0.9987 0.0069 0.6896; 0.1506 0.2536 0.6889; 0.9992 0.1735 0.9409; 0.1804 0.4086 0.9439; 0.9965 0.5153 0.1907; 0.1506 0.7620 0.1993; 0.9910 0.6610 0.4515; 0.1479 0.9249 0.4382; 0.9961 0.4982 0.7095; 0.1529 0.7574 0.7182; 0.9888 0.6652 0.9323; 0.1547 0.9358 0.9392; 0.3343 0.0008 0.2162; 0.5043 0.2425 0.2023; 0.3323 0.1905 0.4445; 0.5230 0.4103 0.4431; 0.3327 0.9816 0.6922; 0.5150 0.2421 0.6918; 0.3246 0.1713 0.9443; 0.4971 0.4261 0.9487; 0.3468 0.4891 0.2019; 0.5055 0.7681 0.1846; 0.3469 0.6755 0.4408; 0.5180 0.9098 0.4417; 0.3195 0.4952 0.6901; 0.5150 0.7499 0.6926; 0.3370 0.6610 0.9785; 0.4997 0.9044 0.9335; 0.6699 0.9992 0.2046; 0.8333 0.2348 0.1875; 0.6716 0.1637 0.4449; 0.8339 0.4141 0.4571; 0.6702 0.9973 0.6908; 0.8339 0.2485 0.6932; 0.6786 0.1651 0.9313; 0.8156 0.4056 0.9441; 0.6593 0.4899 0.1860; 0.8440 0.7606 0.2047; 0.6715 0.6640 0.4496; 0.8365 0.9172 0.4465; 0.6808 0.5081 0.6955; 0.8322 0.7540 0.6944; 0.6587 0.6600 0.9476; 0.8489 0.9261 0.9340"}}, "run_times": ["one phase's search with PET-MAD, and its r²SCAN+rVV10 relaxations in our DFT code (96 atoms): 170 s on 4 vCPUs (AMD EPYC).", "one phase's search with PET-MAD, and its r²SCAN+rVV10 relaxations in our DFT code (96 atoms): 181 s on 8 vCPUs (AMD EPYC).", "one phase's r²SCAN+rVV10 relaxations in our DFT code as a clamped film, with starts and steps from PET-MAD (96 atoms): 235 s on 8 vCPUs (Intel Xeon).", "r²SCAN+rVV10 relaxations and responses to fields and strains, for 1 phase, in our DFT code (96 atoms): 1,303 s on 16 vCPUs (Intel Xeon).", "the phases relaxed again in r²SCAN, in our DFT code, with steps from PET-MAD (96 atoms): 70 s on 8 vCPUs (AMD EPYC).", "r²SCAN relaxations and responses to fields and strains, for 1 phase, in our DFT code (96 atoms): 1,353 s on 16 vCPUs (Intel Xeon).", "the phases relaxed again in PBEsol, in our DFT code, with steps from PET-MAD (96 atoms): 58 s on 8 vCPUs (Intel Xeon).", "PBEsol relaxations and responses to fields and strains, for 1 phase, in our DFT code (96 atoms): 292 s on 16 vCPUs (Intel Xeon).", "the phases relaxed again in LDA, in our DFT code, with steps from PET-MAD (96 atoms): 68 s on 8 vCPUs (AMD EPYC).", "LDA relaxations and responses to fields and strains, for 1 phase, in our DFT code (96 atoms): 493 s on 16 vCPUs (AMD EPYC).", "HSE06 single points in our DFT code, with a search for lower electronic states (96 atoms): 187 s on 16 vCPUs (Intel Xeon)."]}